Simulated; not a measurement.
{"formula": "RbLiAgBr3", "space_group": "P2_1/m", "property": "spin–orbit splittings at the band edges", "method": {"name": "r²SCAN with spin–orbit coupling", "program": "dft", "known_error": "In our tests on 11 semiconductors with no atom heavier than tellurium, r²SCAN's split-off energies were typically 5% under the measured ones (in Carrier and Wei, arXiv:cond-mat/0403409), while its gaps are usually too narrow, and its spin splittings have had only one test against measurement (Sakano et al., arXiv:1205.3005)."}, "notes": ["The bands, and so the gap, were made self-consistent with spin–orbit coupling, with no atom moved.", "The crystal has an inversion, which with time reversal keeps every level twofold, so no band's spins are split.", "Coordinates of k are in the reciprocal axes of the conventional cell.", "The remaining notes are on the crystal's structure and ground state.", "r²SCAN+rVV10 puts Cu's and Ag's filled d levels too high, so such a compound's gap is typically 1 to 2 eV too narrow, and can close."], "structure": {"cell": {"a": 8.675, "b": 4.222, "c": 9.955, "beta": 109.85}, "sites": [["Rb", "2e", 0.2052, 0.25, 0.2426], ["Li", "2e", 0.1363, 0.25, 0.6279], ["Ag", "2e", 0.6321, 0.25, 0.0911], ["Br", "2e", 0.1278, 0.25, 0.88], ["Br", "2e", 0.5093, 0.25, 0.7967], ["Br", "2e", 0.8124, 0.25, 0.4897]], "relaxed_in": "r²SCAN+rVV10", "starting_structure": "a calculated one from the Alexandria database"}, "values": {"r²SCAN_gap_without_the_coupling_eV": 3.12, "r²SCAN_gap_with_the_coupling_eV": 3.1, "valence_top_at": "near k = (0.46, 0, −0.38)", "conduction_bottom_at": "Γ", "valence_spin_splitting_meV": 0, "valence_spin_splitting_coefficient_α_eV_Å": 0, "conduction_spin_splitting_meV": 0, "conduction_spin_splitting_coefficient_α_eV_Å": 0}, "ground_state": {"method": "r²SCAN+rVV10", "program": "dft", "energy_above_hull_meV_per_atom": 30, "magnetic_order": "none"}, "notes_on_the_results": {"notes": ["Without the coupling, the valence edge at the zone-boundary point k = (0.5, 0, −0.5) has three levels within 116 meV. With it, the second pair of levels there lies 69 meV lower than the first, and the third 123 meV lower. The closest fit to one threefold level has a split-off energy of 43 meV. That doesn't count as a value, since unrelated levels can fit so small an energy by chance.", "Without the coupling, the conduction edge isn't a threefold level that lies clear of the other bands, so it gets no split-off energy."]}, "run_times": {"this_property": ["r²SCAN single point, 2 runs (12 atoms): 12 s (32 k-points) and 22 s (120 k-points) on 4 vCPUs (Intel Xeon).", "r²SCAN single point with band energies (12 atoms, 32 k-points, bands at 73 k-points): 9 s on 16 vCPUs (Intel Xeon).", "r²SCAN single point with band energies (12 atoms, 32 k-points, bands at 35 k-points): 20 s on 4 vCPUs (Intel Xeon).", "r²SCAN+SOC single point with band energies (12 atoms, 32 k-points, with a search for the band edges over many further k-points): 17 s on 16 vCPUs (Intel Xeon).", "Together these used 11 vCPU-minutes."]}}